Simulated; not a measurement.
{"formula": "PdCu3", "space_group": "Pm-3m", "property": "vacancy", "of": {"defect": "Pd vacancy", "charge": 0}, "method": {"name": "r²SCAN supercell, relaxed in a fixed cell", "program": "dft", "known_error": "In 25 pure metals the vacancy's energy was 0.3 eV from the measured one on average and up to 1.1 eV off; no alloy or metallic compound was checked, and of magnetic compounds only two oxides, whose O vacancies were 0.3 and 0.9 eV too high."}, "notes": ["It is in a supercell of 64 atoms that repeats every 10.4 Å.", "In the compound the chemical potential of Pd is at most its element's, and wherever it is lower, the vacancy costs less by as much."], "structure": {"cell": {"a": 3.673}, "sites": [["Pd", "1a", 0, 0, 0], ["Cu", "3c", 0, 0.5, 0.5]], "relaxed_in": "r²SCAN", "starting_structure": "a measured one from the Crystallography Open Database"}, "values": {"formation_energy_with_its_atom_put_in_its_element_eV": 1.84, "the_same_with_no_atom_moved_eV": 1.94, "element_as": "fcc Pd (space group Fm-3m, ferromagnetic in r²SCAN, unlike the real metal; the moments lower it by about 10 meV per atom)", "change_of_net_moment_muB": 0.0}, "ground_state": {"method": "r²SCAN", "program": "dft", "energy_above_hull_meV_per_atom": 0, "magnetic_order": "none"}, "notes_on_the_results": {"notes": ["Relaxing moves the nearest atoms: 12 Cu by 0.06 Å inwards on average.", "A learned potential (PET-OMat) gave DFT its first guess, and found no other low minimum by pushing the atoms around this vacancy."]}, "run_times": {"this_property": ["The learned potential PET-OMat, relaxations of a supercell with a vacancy (63 atoms, 1 defect position): 23 s on 16 vCPUs (Intel Xeon).", "r²SCAN relaxation in a fixed cell, 2 runs (3×3×3 k-mesh, 3 steps): 98 s (63 atoms) and 3.5 min (64 atoms) on 16 vCPUs (Intel Xeon).", "r²SCAN single point, 3 runs (63 atoms): from 1.9 min (6×6×6 k-mesh) to 3.0 min (3×3×3 k-mesh, spin-polarised) on 16 vCPUs (AMD EPYC), summing to 7.3 min.", "r²SCAN single point, 3 runs: from 2 s (4 atoms, 432 k-points) to 1.9 min (63 atoms, 3×3×3 k-mesh) on 4 vCPUs (AMD EPYC), summing to 2.0 min.", "Together these used 3.6 vCPU-hours.", "Its runs, timed or not, include those on the perfect crystal, but not any shared ones behind its element's energy."]}}